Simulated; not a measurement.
{"formula": "CsY(SO4)2", "space_group": "P-3", "property": "relaxed structure and formation energy", "method": {"name": "r²SCAN", "program": "dft", "known_error": "On oxides and halides in our tests, it missed measured formation enthalpies by 0.07 eV per atom and volumes by 1% on average. Its competing phases and elements may have used any of our builds. Put on one zero, their energies agreed within 0.13 meV per atom in nine of ten, but about one magnetic run in fifty ended in another state."}, "notes": ["A learned potential took the relaxation's first steps, and DFT finished it. No distortion of lower symmetry was looked for, except any that an order of spins or orbitals brings, so the crystal may be unstable against one.", "The hull is built from a list of measured and predicted phases of these elements, in the same method. Most of those were relaxed by a learned potential and then loosely by DFT, which in a few left the potential's cell as it was.", "In our tests the cohesive energies of 22 transition metals missed by 0.4 eV per atom on average, and a compound carries its elements' errors in proportion.", "A label such as O1 counts that element's sites, in the structure's order.", "The gap in r²SCAN is typically 20 to 30% too narrow, by our tests."], "values": {"formation_energy_eV_per_atom": -2.268, "energy_above_hull_meV_per_atom": 10, "cohesive_energy_eV_per_atom": 5.05, "band_gap_eV": 6.46, "gap_is_direct": false, "least_direct_gap_eV": 6.49, "density_g_per_cm3": 3.21, "volume_Å3_per_atom": 17.82, "magnetic_order": "none", "dimensions_of_bonding": 3, "is_polar": false, "nearest_neighbours_Å": {"S–O": 1.45, "Y–O": 2.24, "Cs–O": 3.24}, "neighbours": {"Cs": "12 O (6 at 3.24 and 6 at 3.50 Å)", "Y": "6 O at 2.24 Å [YO₆ octahedron]", "S": "4 O (1 at 1.45 and 3 at 1.49 Å)", "O1": "1 S at 1.45 Å and 3 Cs at 3.24 Å", "O2": "1 S at 1.49 Å, 1 Y at 2.24 Å and 1 Cs at 3.50 Å"}, "lowest_mixture_of_other_formulas": [{"formula": "Cs3Y(SO4)3", "space_group": "C2/c", "share_of_atoms": 0.528, "formation_energy_eV_per_atom": -2.197, "structure_is_by_analogy": true}, {"formula": "Y2(SO4)3", "space_group": "Pbcn", "share_of_atoms": 0.472, "formation_energy_eV_per_atom": -2.321, "structure_is_from": "the Materials Project"}], "energy_above_that_mixture_meV_per_atom": -13}, "structure": {"cell": {"a": 5.319, "c": 8.727}, "sites": [["Cs", "1a", 0, 0, 0], ["Y", "1b", 0, 0, 0.5], ["S", "2d", "1/3", "2/3", 0.2849], ["O", "2d", "1/3", "2/3", 0.1189], ["O", "6g", 0.114, 0.3771, 0.3452]], "relaxed_in": "r²SCAN", "before_relaxation": {"source": "a calculated one, made by putting other elements into a structure from the Materials Project or the Crystallography Open Database and relaxing it with the learned potential PET-OMat", "space_group": "P-3", "cell": {"a": 5.4, "c": 8.905}, "sites": [["Cs", "1a", 0, 0, 0], ["Y", "1b", 0, 0, 0.5], ["S", "2d", "1/3", "2/3", 0.2875], ["O", "2d", "1/3", "2/3", 0.1237], ["O", "6g", 0.1297, 0.3746, 0.3469]]}}, "notes_on_the_results": {"notes": ["Through its 6 O, Y shares corners with 6 S. Through its 4 O, S shares corners with 3 Y. That count leaves out Cs.", "The formation energy is relative to bcc Cs, hcp Y (ferromagnetic in r²SCAN, unlike the real metal; the moments lower that metal by about 40 meV per Y atom), orthorhombic S₈ and O₂ molecules.", "The crystal lies 10 meV per atom above another structure of this formula, one built by analogy with a form of RbLuS₂O₈, in space group P2/c. That structure has a formation energy of −2.278 eV per atom and 15.4 Å³ per atom, and is listed with 24 atoms in its primitive cell. On its own mesh of k-points, that structure's gap is 6.6 eV in r²SCAN.", "The relaxed crystal is itself among the listed phases, one from Alexandria.", "No moments survive from a start with parallel spins.", "The band gap is indirect, from A to Γ. The least direct gap lies at Γ."]}, "run_times": {"relaxation_and_ground_state": ["r²SCAN single point, 2 runs (12 atoms): 13 s (48 k-points, spin-polarised) and 14 s (192 k-points) on 4 vCPUs.", "r²SCAN relaxation (12 atoms, 48 k-points, 6 steps): 12 s on 4 vCPUs (Intel Xeon 6975P-C).", "r²SCAN single point with band energies, 2 runs (12 atoms, 48 k-points): 9 s (bands at 52 k-points) and 12 s (bands at 6 k-points) on 4 vCPUs.", "Together these used 4.0 vCPU-minutes."]}}